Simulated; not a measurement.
{"formula": "Na2Se2", "space_group": "P-62m", "property": "effective masses", "method": {"name": "r²SCAN+rVV10 without spin–orbit coupling or phonons, as the bare bands' conductivity masses, averaged over each edge's carriers at 300 K", "program": "The DFT code and BoltzTraP2 26.3.1"}, "notes": ["A carrier's mass is the harmonic mean over directions.", "The distance to the next band is the least at one k-point, among the states within 0.1 eV of the edge.", "Spin–orbit coupling splits a degenerate valence top, and can make the holes' density-of-states mass lighter."], "caution": "Some of these results are doubtful; see the notes after them.", "structure": {"cell": {"a": 7.905, "c": 5.626}, "sites": [["Na", "3f", 0.318, 0, 0], ["Na", "3g", 0.6516, 0, 0.5], ["Se", "2e", 0, 0, 0.285], ["Se", "4h", "1/3", "2/3", 0.2165]], "relaxed_in": "r²SCAN+rVV10", "starting_structure": "a guess, made by putting other elements into another crystal's structure, and relaxing or resizing it with learned potentials"}, "values": {"electron_mass_mₑ": 0.26, "electron_masses_by_direction_mₑ": {"in the ab plane": 4.1, "along c": 0.092}, "electron_density_of_states_mass_mₑ": 0.96, "effective_density_of_conduction_states_at_300_K_per_cm3": 2.3e+19, "conduction_bottom_at": "A", "distance_to_the_next_conduction_band_eV": 0.11, "hole_mass_mₑ": 1.1, "hole_masses_by_direction_mₑ": {"in the ab plane": 1.9, "along c": 0.62}, "hole_density_of_states_mass_mₑ": 2.0, "effective_density_of_valence_states_at_300_K_per_cm3": 7.1e+19, "valence_top_at": "Γ", "distance_to_the_next_valence_band_eV": 0.0}, "ground_state": {"method": "r²SCAN+rVV10", "program": "dft", "energy_above_hull_meV_per_atom": 20, "magnetic_order": "none"}, "notes_on_the_results": {"notes": ["Two bands meet at the valence top, to within 5 meV.", "The gap of these bands, 0.22 eV, is well under HSE06's with spin–orbit coupling, 0.67, so a light band's mass is probably too light.", "The remaining notes are on the crystal's structure and ground state.", "The crystal lies 20 meV per atom above another structure of this formula, one from the Materials Project in space group P6_3/mmc.", "In r²SCAN+rVV10, a gap as narrow as this crystal's is often half the real one, or less."], "on_the_method": {"known_error": "These bands' gap is far from HSE06's, which our tests don't cover, and a light band's mass can then be off by a factor of two or more."}}, "run_times": {"this_property": ["r²SCAN+rVV10 single point with band energies (12 atoms, 96 k-points, bands at 30 k-points): 40 s on 4 vCPUs (Intel Xeon).", "r²SCAN+rVV10 single point with band energies, 5 runs (12 atoms, 96 k-points): from 23 s to 43 s (both of those: bands at 320 k-points) on 16 vCPUs (Intel Xeon), summing to 2.6 min.", "BoltzTraP2, band interpolation and Boltzmann transport (12 atoms, 7 bands, 587 irreducible k-points): 20 s on 4 vCPUs (AMD EPYC).", "Together these used 46 vCPU-minutes."]}}